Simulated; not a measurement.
{"formula": "Sr(OH)Cl", "space_group": "P6_3mc", "property": "lattice thermal conductivity", "of": {"temperature_K": 300}, "method": {"name": "the phonons' Boltzmann equation with three-phonon, four-phonon and isotope scattering, and wave-like tunnelling between branches, on forces from r²SCAN", "program": "The DFT code, phono3py 4.13 and FourPhonon 1.3, with our own scripts for the force constants", "known_error": "In our tests near 300 K, some in PBEsol, crystals that were too anharmonic for this method or had imaginary modes came out at 0.3 to 4 times the measured value."}, "notes": ["The crystal is taken as perfectly ordered, and any mixing of its elements on one kind of site, as in a solid solution, would usually lower the conductivity, and greatly if their masses differ widely.", "Wavevectors q are in the reciprocal axes of the conventional cell.", "The remaining notes are on the crystal's structure and ground state.", "The gap in r²SCAN is typically 20 to 30% too narrow, by our tests."], "caution": "Some of these results are doubtful; see the notes after them.", "structure": {"cell": {"a": 4.152, "c": 9.944}, "sites": [["Sr", "2b", "1/3", "2/3", 0], ["O", "2a", 0, 0, 0.066], ["H", "2a", 0, 0, 0.1631], ["Cl", "2b", "1/3", "2/3", 0.3124]], "relaxed_in": "r²SCAN", "starting_structure": "a calculated one from the Materials Project"}, "values": {"conductivity_W_per_m_K": null}, "ground_state": {"method": "r²SCAN", "program": "dft", "energy_above_hull_meV_per_atom": 0, "magnetic_order": "none"}, "notes_on_the_results": {"notes": ["The conductivity isn't settled, since the calculation gives its phonons a mean width of 12.6% of their frequencies, which is too wide for the method, whose limit is 8%. That width may be the method's error, since the crystal has stiff bonds, with phonons up to 3766 cm⁻¹, and where such bonds swing, as in a molecular ion, this method can overstate four-phonon scattering. Without four-phonon scattering, whose calculated rates are unsure once they are so high, the mean width would be 1.3%. The fitted force constants give no imaginary phonon.", "The solution itself came to 4.31 W/(m K), as a mean over directions. That and the figures below may be far off, and count as no values. In our tests, crystals that were too anharmonic mostly came out at 0.4 to 0.9 times their measured conductivities, but CuI at 4 times. The force constants were fitted to the forces in 108 randomly displaced supercells, with Born charges found by perturbation theory with r²SCAN.", "By direction, the solution came to 4.82 W/(m K) in the plane of a and b, and 3.29 along c.", "The heat capacity is 1.73 MJ/(m³ K). In displacements as large as classical thermal motion's, the cubic forces are 25% of the harmonic ones. The strongest bonds set that figure, which says little of a loosely held atom. Over all the modes, most of which carry little heat, the phonons' widths are on average 12.6% of their frequencies, and would be 1.3% without four-phonon scattering. Four-phonon collisions make 31% of the scattering of those that carry the heat.", "Half of the heat is carried by phonons below 66 cm⁻¹, and nine tenths below 114, in a spectrum that reaches 3766 and whose widest gap runs from 677 to 3761. Half is carried by free paths of over 20 nm, in modes that hold 2.7% of the heat capacity. Half is carried by phonons that are faster than 2.5 km/s, and half by those that live longer than 7.9 ps. These medians follow whichever modes still carry the heat, so more scattering can raise them.", "By frequency, in steps of 20 cm⁻¹ from zero, the shares of the heat are 6, 22, 17, 17, 21, 9, 3 and 2%, with 3% above 160. By branch, counted from the lowest at each wavevector, the first 6 carry 9, 22, 29, 19, 12 and 3%, and the other 18 together 7%.", "These are the 8 modes with the largest shares of the heat on this mesh of 1,125 wavevectors, each with its number of equivalent wavevectors, its frequency, speed and lifetime, and their joint share: branch 3 at q = (1/15, 0, 0), ×6, 29 cm⁻¹, 4.7 km/s, 43 ps, 6.3%; branch 2 at q = (1/15, 0, 0), ×6, 15 cm⁻¹, 2.5 km/s, 98 ps, 3.9%; branch 2 at q = (1/15, 0, 1/5), ×12, 24 cm⁻¹, 2.6 km/s, 31 ps, 2.8%; branch 3 at q = (1/15, 0, 1/5), ×12, 39 cm⁻¹, 4.1 km/s, 12 ps, 2.6%; branch 3 at q = (1/15, 1/15, 0), ×6, 49 cm⁻¹, 4.0 km/s, 20 ps, 1.7%; branch 1 at q = (1/15, 0, 1/5), ×12, 21 cm⁻¹, 2.2 km/s, 26 ps, 1.7%; branch 4 at q = (2/15, 0, 1/5), ×12, 62 cm⁻¹, 4.2 km/s, 9.3 ps, 1.6%; branch 4 at q = (2/15, 1/15, 0), ×12, 75 cm⁻¹, 4.1 km/s, 8.5 ps, 1.3%. The modes nearest Γ also stand for the longer waves that the mesh misses, so their shares, and those of the lowest frequencies, depend on the mesh. The four-phonon rates are sampled at random, so the lifetime and share of a mode that is scattered mostly that way can be far off.", "It would be 53% higher without four-phonon scattering, 1% higher with one isotope of each element, and 1% lower by relaxation times, which treat every collision as resisting the flow. Tunnelling between modes gives 13% of it, or 0.56 W/(m K), which is left out of the shares of the heat above. Our own correction for the longest sound waves, which phono3py's mesh samples poorly, gives 8% of the conductivity. In grains of 100 nm, whose walls scatter every phonon, it is 3.38 W/(m K), or 78% as much. That includes 0.56 W/(m K) of tunnelling, which was calculated again with the walls' scattering added to the modes' widths. Of the heat in those grains, tunnelling aside, half is carried below 76 cm⁻¹ and nine tenths below 127, and the lowest three branches carry 52%. With tunnelling, the conductivity within such a grain is 3.68 W/(m K) along a, 3.68 along b and 2.79 along c. Tunnelling isn't calculated again for the mean values without four-phonon scattering and with one isotope of each element, but is held at 0.56 W/(m K).", "By the fitted force constants, the lowest optical mode at Γ is 48 cm⁻¹, moving the atoms mostly perpendicular to c, with 71% of its kinetic energy on Sr, 18% on Cl and 11% on O; and the lowest mode of the waves that double the cell, at A, is 33 cm⁻¹, moving the atoms mostly perpendicular to c, with 66% of its kinetic energy on Sr, 22% on Cl and 11% on O. Under 40 cm⁻¹ the fit can be off by tens of cm⁻¹, and can hide a weak instability. A mode can be low because its atoms are heavy, so these shares needn't show which atom is held most loosely.", "At 300 K its phonons are strongly damped. Heat then also shifts their frequencies, which is left out, and can change the value by a third or more. The widths and the four-phonon share may be too high, and the conductivity too low, since the crystal has stiff bonds, with phonons up to 3766 cm⁻¹, and where such bonds swing, as in a molecular ion, this method can overstate four-phonon scattering. Hydrogen's zero-point motion is large, and its effect on the force constants is left out. In our test, r²SCAN gave LiH 1.5 times its measured conductivity, and NaH 3 times a pressed pellet's.", "A separate calculation of its harmonic spectrum, by frozen waves, found no imaginary mode at its own wavevectors."]}, "run_times": {"this_property": ["Drawing of randomly displaced supercells: 1 s on 4 vCPUs (AMD EPYC).", "r²SCAN single point, 110 runs: from 7 s (24 atoms, 2×2×2 k-mesh) to 25 s (40 atoms, 2×2×2 k-mesh) on 4 vCPUs (AMD EPYC), summing to 25 min.", "r²SCAN single point, 2 runs (40 atoms, 10 k-points): 7 to 8 s each on 16 vCPUs (AMD EPYC).", "r²SCAN DFPT permittivity and Born charges with their ground state (8 atoms, 108 k-points, further k-points of its own for the field's response): 13 s on 4 vCPUs (AMD EPYC).", "phono3py and FourPhonon, phonon Boltzmann transport with three-phonon scattering and randomly sampled four-phonon processes, after a fit of force constants to given forces (8 atoms, 1,125 three-phonon q-points): 81 s on 16 vCPUs (Intel Xeon).", "Together these used 2.1 vCPU-hours."]}}